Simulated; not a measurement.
{"formula": "CsKV2Cl8", "space_group": "R-3", "property": "relaxed structure and formation energy", "method": {"name": "r²SCAN+U+rVV10 (U = 1 eV on V)", "program": "dft", "known_error": "On oxides and halides with a U in our tests, it missed measured formation enthalpies by 0.03 eV per atom and volumes by 2% on average. Its competing phases and elements may have used any of our builds. Put on one zero, their energies agreed within 0.13 meV per atom in nine of ten, but about one magnetic run in fifty ended in another state."}, "notes": ["A learned potential took the relaxation's first steps, and DFT finished it. No distortion of lower symmetry was looked for, except any that an order of spins or orbitals brings, so the crystal may be unstable against one.", "The hull is built from a list of measured and predicted phases of these elements, in the same method. Most of those were relaxed by a learned potential and then loosely by DFT, which in a few left the potential's cell as it was.", "The energies of the metals with a U, and of O₂, F₂ and Cl₂, each have a shift that is fitted to measured formation enthalpies.", "A label such as Cl1 counts that element's sites, in the structure's order.", "The formation energy is relative to bcc Cs, bcc K, V's fitted energy and Cl₂'s fitted energy.", "Our list of phases has no other structure of this formula, so none was compared.", "In our tests on five chlorides and bromides, the gap in r²SCAN with a U was up to 1.5 eV too narrow.", "r²SCAN+U+rVV10 can choose the wrong magnetic order, or give one to a crystal that really has none."], "caution": "Some of these results are doubtful; see the notes after them.", "structure": {"cell": {"a": 6.731, "c": 28.022}, "sites": [["Cs", "3a", 0, 0, 0], ["K", "3b", 0, 0, 0.5], ["V", "6c", 0, 0, 0.2548], ["Cl", "6c", 0, 0, 0.3345], ["Cl", "18f", -0.0037, 0.3809, 0.4375]], "relaxed_in": "r²SCAN+U+rVV10 (U = 1 eV on V)", "before_relaxation": {"source": "a calculated one from the Alexandria database", "space_group": "R-3", "cell": {"a": 6.948, "c": 29.814}, "sites": [["Cs", "3a", 0, 0, 0], ["K", "3b", 0, 0, 0.5], ["V", "6c", 0, 0, 0.2538], ["Cl", "6c", 0, 0, 0.3285], ["Cl", "18f", 0.0089, 0.3831, 0.4364]]}}, "values": {"formation_energy_eV_per_atom": -1.719, "energy_above_hull_meV_per_atom": 86, "band_gap_eV": 2.31, "gap_is_direct": true, "least_direct_gap_eV": 2.31, "density_g_per_cm3": 2.53, "volume_Å3_per_atom": 30.54, "magnetic_order": "ferromagnetic", "kind_of_order_is_decided_in_this_method": false, "net_moment_μB_per_formula_unit": 4.0, "dimensions_of_bonding": 3, "is_polar": false, "nearest_neighbours_Å": {"V–Cl": 2.23, "K–Cl": 3.12, "Cs–Cl": 3.58}, "neighbours": {"Cs": "12 Cl (6 at 3.58 and 6 at 3.89 Å) [CsCl₁₂ cuboctahedron]", "K": "6 Cl at 3.12 Å [KCl₆ octahedron]", "V": "4 Cl (1 at 2.23 and 3 at 2.24 Å) [VCl₄ tetrahedron]", "Cl1": "1 V at 2.23 Å and 3 Cs at 3.89 Å", "Cl2": "1 V at 2.24 Å, 1 K at 3.12 Å and 1 Cs at 3.58 Å"}, "lowest_mixture_of_other_formulas": [{"formula": "Cs3V2Cl9", "space_group": "P6_3/mmc", "share_of_atoms": 0.389, "formation_energy_eV_per_atom": -1.935, "structure_is_from": "the Materials Project"}, {"formula": "VCl3", "space_group": "P-1", "share_of_atoms": 0.333, "formation_energy_eV_per_atom": -1.498, "structure_is_from": "the Materials Project"}, {"formula": "K3VCl6", "space_group": "P2_1/c", "share_of_atoms": 0.278, "formation_energy_eV_per_atom": -1.991, "structure_is_by_analogy": true}], "energy_above_that_mixture_meV_per_atom": 86}, "notes_on_the_results": {"notes": ["The lowest orders that were compared lie within 1 meV per magnetic atom of each other, so in this method the crystal would order only below about 10 K, if at all, unless other pairs of spins couple more strongly.", "The magnetic order is undecided, since the lowest states are too close to rank with confidence.", "The gap depends on the order: in r²SCAN+U+rVV10 and on the same k-points, another state, with opposed spins and no net moment, has a gap that is 0.05 eV wider.", "Occupations of the d shells' natural orbitals, out of 1 for each spin, with U = 1 eV on V: V, majority 0.99 × 2, 0.23 × 3 and minority 0.18 × 3, 0.09 × 2.", "The electrons with a U may settle in several states, and this is the lowest that a search found in this cell.", "The band gap is direct, at a point near k = (0.45, −0.43, 1.24). Both edges of the gap belong to the majority spin. Here k is in the reciprocal axes of the conventional cell."]}, "run_times": {"relaxation_and_ground_state": ["The learned potential PET-OMat, first guess at the structure, which DFT may not use (12 atoms): 7 s on 4 vCPUs (AMD EPYC).", "r²SCAN+U+rVV10 single point, 7 runs (12 atoms): from 11 s (32 k-points, light settings) to 26 s (32 k-points, spin-polarised, light settings) on 4 vCPUs (Intel Xeon), summing to 2.0 min.", "r²SCAN+U+rVV10 single point, 10 runs (spin-polarised): from 7 s (24 atoms, 16 k-points, light settings) to 20 s (24 atoms, 64 k-points) on 16 vCPUs (Intel Xeon), summing to 2.2 min.", "r²SCAN+U+rVV10 search for the lowest filling of the orbitals, 2 runs (12 atoms, 16 k-points, spin-polarised, light settings): 36 s to 2.2 min each on 4 vCPUs (Intel Xeon).", "r²SCAN+U+rVV10 relaxation (12 atoms, 25 k-points, spin-polarised, 7 steps): 25 s on 16 vCPUs (Intel Xeon).", "r²SCAN+U+rVV10 single point with band energies, 3 runs (12 atoms, 128 k-points, spin-polarised): from 17 s (bands at 45 k-points) to 27 s (bands at 51 k-points) on 16 vCPUs (Intel Xeon), summing to 67 s.", "Together these used 80 vCPU-minutes."]}}